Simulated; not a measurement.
{"formula": "Y3Mg3AuAl2", "space_group": "P-62m", "property": "relaxed structure and formation energy", "method": {"name": "r²SCAN", "program": "dft", "known_error": "On alloys and other crystals with few anions or none in our tests, it missed measured formation enthalpies by 0.05 eV per atom and volumes by 1.5% on average. Its competing phases and elements may have used one too. Put on one zero, their energies agreed within 0.13 meV per atom in nine of ten, but about one magnetic run in fifty ended in another state."}, "notes": ["A learned potential took the relaxation's first steps, and DFT finished it. No distortion of lower symmetry was looked for, except any that an order of spins or orbitals brings, so the crystal may be unstable against one.", "The values with spin–orbit coupling rest on a further run, with no atom moved. All the others leave it out.", "The hull is built from a list of measured and predicted phases of these elements, in the same method. Most of those were relaxed by a learned potential and then loosely by DFT, which in a few left the potential's cell as it was.", "In our tests the cohesive energies of 22 transition metals missed by 0.4 eV per atom on average, and a compound carries its elements' errors in proportion.", "The states at the Fermi level are averaged over about 0.1 eV.", "Our list of phases has no other structure of this formula, so none was compared."], "values": {"formation_energy_eV_per_atom": -0.512, "energy_above_hull_meV_per_atom": 0, "cohesive_energy_eV_per_atom": 3.63, "band_gap_eV": 0.0, "states_at_fermi_level_per_eV_per_atom": 0.41, "unenhanced_sommerfeld_coefficient_mJ_per_K2_per_mol_of_atoms": 0.97, "density_g_per_cm3": 4.68, "volume_Å3_per_atom": 23.3, "magnetic_order": "none", "formation_energy_with_spin_orbit_eV_per_atom": -0.52, "band_gap_with_spin_orbit_eV": 0.0, "states_at_fermi_level_with_spin_orbit_per_eV_per_atom": 0.42, "dimensions_of_bonding": 3, "is_polar": false, "nearest_neighbours_Å": {"Mg–Au": 2.83, "Mg–Al": 2.88, "Y–Au": 3.07}, "neighbours": {"Y": "1 Au at 3.07 Å, 4 Al at 3.14 Å and 6 Mg (2 at 3.38 and 4 at 3.46 Å)", "Mg": "2 Au at 2.83 Å, 2 Al at 2.88 Å, 2 Mg at 3.09 Å and 6 Y (2 at 3.38 and 4 at 3.46 Å)", "Au": "6 Mg at 2.83 Å and 3 Y at 3.07 Å", "Al": "3 Mg at 2.88 Å and 6 Y at 3.14 Å"}, "shortest_distances_of_other_pairs_Å": {"Y–Y": 3.87}, "lowest_mixture_of_other_formulas": [{"formula": "YMgAl", "space_group": "P-62m", "share_of_atoms": 0.667, "formation_energy_eV_per_atom": -0.364, "structure_is_from": "the Materials Project"}, {"formula": "YMgAu", "space_group": "P-62m", "share_of_atoms": 0.333, "formation_energy_eV_per_atom": -0.738, "structure_is_from": "the Materials Project"}], "energy_above_that_mixture_meV_per_atom": -23}, "structure": {"cell": {"a": 7.423, "c": 4.395}, "sites": [["Y", "3f", 0.4137, 0, 0], ["Mg", "3g", 0.7595, 0, 0.5], ["Au", "1a", 0, 0, 0], ["Al", "2d", "1/3", "2/3", 0.5]], "relaxed_in": "r²SCAN", "before_relaxation": {"source": "a calculated one from the Open Quantum Materials Database", "space_group": "P-62m", "cell": {"a": 7.455, "c": 4.351}, "sites": [["Y", "3f", 0.4152, 0, 0], ["Mg", "3g", 0.7576, 0, 0.5], ["Au", "1a", 0, 0, 0], ["Al", "2d", "1/3", "2/3", 0.5]]}}, "notes_on_the_results": {"notes": ["The formation energy is relative to hcp Y (ferromagnetic in r²SCAN, unlike the real metal; the moments lower it by about 40 meV per atom), hcp Mg, fcc Au and fcc Al.", "The relaxed crystal is itself among the listed phases, one from OQMD.", "No lower state came from starting with parallel or opposed spins."]}, "run_times": {"relaxation_and_ground_state": ["The learned potential PET-MAD, first guess at the structure, which DFT may not use (9 atoms): 20 s on 4 vCPUs (AMD EPYC).", "r²SCAN single point, 9 runs: from 14 s (9 atoms, 288 k-points, light settings) to 45 s (18 atoms, 100 k-points, spin-polarised, light settings) on 4 vCPUs (AMD EPYC), summing to 3.4 min.", "r²SCAN single point, 3 runs (18 atoms, spin-polarised, light settings): from 24 s (100 k-points) to 31 s (144 k-points) on 16 vCPUs (AMD EPYC), summing to 83 s.", "r²SCAN relaxation (9 atoms, 225 k-points, 5 steps): 22 s on 4 vCPUs (AMD EPYC).", "r²SCAN single point with band energies (9 atoms, 243 k-points, bands at 116 k-points): 12 s on 16 vCPUs (AMD EPYC).", "r²SCAN single point with density of states (9 atoms, 112 k-points, 896-point k-mesh for the density of states): 20 s on 4 vCPUs (AMD EPYC).", "r²SCAN+SOC single point with density of states (9 atoms, 112 k-points, 896-point k-mesh for the density of states): 21 s on 16 vCPUs (AMD EPYC).", "Together these used 49 vCPU-minutes."]}}